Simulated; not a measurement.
{"formula": "Ba(H2S)(SH)2", "space_group": "Pmc2_1", "property": "electric field gradients and quadrupole couplings", "method": {"name": "r²SCAN+rVV10", "program": "dft", "known_error": "In our tests on 74 crystals, 83 quadrupole couplings of various elements lay typically 10% from the measured ones, and within 25% four times in five, though small ones can be far off."}, "notes": ["The gradients are for atoms at rest. Vzz is the tensor's principal value of largest size. A coupling is the size of eQVzz/h, for the isotope's tabulated quadrupole moment Q (Stone, IAEA, INDC(NDS)-0833, 2021). A site's number counts its element's sites in the structure's order.", "Our tests had no ²H.", "The remaining notes are on the crystal's structure and ground state.", "The gap in r²SCAN+rVV10 is typically 20 to 30% too narrow, by our tests."], "structure": {"cell": {"a": 4.536, "b": 8.057, "c": 8.242}, "sites": [["Ba", "2a", 0, 0.1374, 0], ["H", "2b", 0.5, 0.197, 0.3488], ["H", "2b", 0.5, 0.471, 0.8446], ["H", "4c", 0.2173, 0.3704, 0.5777], ["S", "2a", 0, 0.2579, 0.6179], ["S", "2b", 0.5, 0.0475, 0.2757], ["S", "2b", 0.5, 0.4178, 0.9995]], "relaxed_in": "r²SCAN+rVV10", "starting_structure": "a calculated one from the Open Quantum Materials Database"}, "values": {"sites": {"Ba": {"Vzz_1e21_V_per_m2": 6.06, "asymmetry": 0.76, "isotope": "137Ba", "quadrupole_coupling_size_MHz": 34.6, "highest_NQR_line_MHz": 18.9}, "H1": {"Vzz_1e21_V_per_m2": 2.25, "asymmetry": 0.01, "isotope": "2H", "quadrupole_coupling_size_MHz": 0.155, "highest_NQR_line_MHz": 0.117}, "H2": {"Vzz_1e21_V_per_m2": 2.24, "asymmetry": 0.02, "isotope": "2H", "quadrupole_coupling_size_MHz": 0.155, "highest_NQR_line_MHz": 0.117}, "H3": {"Vzz_1e21_V_per_m2": 1.55, "asymmetry": 0.13, "isotope": "2H", "quadrupole_coupling_size_MHz": 0.107, "highest_NQR_line_MHz": 0.084}, "S1": {"Vzz_1e21_V_per_m2": -16.9, "asymmetry": 0.64, "Vzz_axis": "at 89° to the line to its nearest atom, an H", "isotope": "33S", "quadrupole_coupling_size_MHz": 28.4, "highest_NQR_line_MHz": 15.2}, "S2": {"Vzz_1e21_V_per_m2": 17.4, "asymmetry": 0.05, "Vzz_axis": "towards a neighbouring H", "isotope": "33S", "quadrupole_coupling_size_MHz": 29.2, "highest_NQR_line_MHz": 14.6}, "S3": {"Vzz_1e21_V_per_m2": 16.9, "asymmetry": 0.17, "Vzz_axis": "towards a neighbouring H", "isotope": "33S", "quadrupole_coupling_size_MHz": 28.4, "highest_NQR_line_MHz": 14.3}}}, "ground_state": {"method": "r²SCAN+rVV10", "program": "dft", "energy_above_hull_meV_per_atom": 0, "magnetic_order": "none"}, "notes_on_the_results": {"notes": ["By Löwdin's projections, S1's p orbital along the axis of Vzz holds 1.87 electrons, and the two across it 1.32 each on average; S2's p orbital along the axis of Vzz holds 1.21 electrons, and the two across it 1.74 each on average; S3's p orbital along the axis of Vzz holds 1.23 electrons, and the two across it 1.74 each on average. These counts move charge from anions to cations, so they compare only between sites with like neighbours, and to about 0.03 electron. In our tests such counts followed large changes of a gradient, but not always those of about 10%."]}, "run_times": {"this_property": ["r²SCAN+rVV10 single point with electric field gradients (16 atoms, 128 k-points): 42 s on 4 vCPUs (Intel Xeon).", "r²SCAN+rVV10 single point (16 atoms, 128 k-points): 51 s on 4 vCPUs (Intel Xeon).", "Together these used 6.2 vCPU-minutes."]}}